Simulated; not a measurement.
{"title": "On CdF₂(111), one Cd atom takes 1 Me₂amd in exchange for the surface's halide", "sort": "ligand exchange", "process": "A model of a step in thermal atomic layer etching. Materials and reagents are varied systematically, so this pair needn't be a known or workable etch.", "surface": "CdF₂(111). The reacting atom is one of the top Cd atoms, chosen for its low coordination. It starts with 7 F as neighbours, of which no F is terminal.", "notation": "Each energy is that of its equation's right side less the left, so it's negative where energy is released. What isn't in square brackets is a gas. Me₂amd is N,N'-dimethylacetamidinate.", "series": [{"series": "On fluorides and fluorinated surfaces, a metal atom takes 1 Me₂amd in exchange for the surface's halide", "what_changes": "the surface", "here": "CdF₂(111)"}, {"series": "On the (111) face of a fluorite difluoride, a metal atom takes 1 Me₂amd in exchange for the surface's halide", "what_changes": "the compound", "here": "CdF₂"}, {"series": "On CdF₂(111), one Cd atom takes 1 of an anionic ligand in exchange for the surface's halide", "what_changes": "the ligand", "here": "Me₂amd"}, {"series": "On CdF₂(111), one Cd atom takes one Me₂amd after another", "what_changes": "their number", "here": 1}], "method": {"slab": "The slab was cut from the crystal, at r²SCAN+rVV10's lattice, as a stoichiometric and nonpolar one whose ending the learned potential PET-MAD chose. Both its sides were relaxed in r²SCAN+rVV10 before its lowest atoms were held. For this record DFT relaxed all but the 24 held atoms of the slab's 108 (Cd₃₆F₇₂), in a periodic cell of 13.14 by 13.14 Å at 60° (1.50 nm²) that is 27.5 Å high.", "dft": "Plane-wave PAW DFT in our DFT code, with a cutoff of 570 eV (around which the plane waves fade out), the Γ point alone, Gaussian smearing of 0.02 eV and a dipole correction. Each gas is one molecule in a box, at the same cutoff. Structures were converged on r²SCAN+rVV10's own forces, to 0.03 eV/Å unless a doubt says otherwise, by our optimiser, in which a learned potential only chooses the next point. Each energy is then a single point with a search for lower electronic states, magnetic ones included. The values in HSE06-D3(BJ), rev-vdW-DF2, RPBE and ωB97M-V are such single points on r²SCAN+rVV10's structures, and not those methods' own minima or saddles. RPBE has no dispersion term, so can put a state that dispersion binds, as it does a large adsorbed molecule, far too high.", "search": "Each changed surface was searched with the potential PET-MAD-S 1.6, learned from r²SCAN without spin, with D3(BJ) added, in 144 to 480 relaxations from random starts, short hot dynamics, ligands placed anew and hops of anions. Only forms in which every ligand is whole and bonded to the reacting atom, and no other metal atom has moved by over 1.6 Å, were counted. Those counts include a deeper search, from new starts and with more moves of anions, for the surface without its Cd atom and 2 F. The vacancy was also searched without the limit on moves, which gained 0.1 eV at most. Molecules' shapes and spins were searched with the learned potential OrbMol-v2. DFT relaxed the lowest one or few of each, and its own lowest is given. A lower form may exist.", "crystal": "The bulk crystal is CdF₂ in the space group Fm-3m, relaxed in r²SCAN+rVV10, with a 7×7×7 mesh of k-points."}, "known_errors": ["This sort missed our check against the temperatures at which chlorosilanes and TiCl₄ begin to etch fluoride powders, which tests only an order. Over 17 cases, the energy of an atom's whole removal from one flat face in r²SCAN+rVV10 put 28 of 38 like pairs (74%) in the measured order, where the mark was 75% and chance gives 50%. Those cases rest on seven slabs, and no other ligand or sort of surface was tested.", "A search with twice the effort and another seed led DFT to a form of one of the changed surfaces over 0.1 eV lower in 11 of 46 repeated cases (by up to 1.33 eV). Those repeats were made without any deeper search. On halides, slabs with 1.5 to 2.1 times the atoms changed 12 cases' energies by 0.076 eV on average (2.1% of their mean size), and by at most 0.22. VASP, on the same structures and where it found the same total moments, changed 26 cases' energies by 0.035 eV on average (1.3% of their mean size), and by at most 0.18. A finer k-mesh changed 24 cases' energies by 0.007 eV on average (0.2% of their mean size), and by at most 0.08.", "With two or more ligands on the atom, one search alone can miss a far lower form. ", "Molecules and crystals passed our check of the changes between like cases, against measured or tabulated enthalpies, which include the vibrations that these energies lack. r²SCAN+rVV10's mean errors, with their shares of the enthalpies' mean size, were 0.17 eV (5%) for 19 sublimations of halides, 0.10 eV (9%) for 13 gaseous dimers and adducts, 0.31 eV (33%) for 9 gas reactions that each exchange two to four F for Cl (half of it from InF₃ alone) and 0.33 eV (35%) for 4 reactions that form gaseous acetylacetonates. In the first two groups its values mostly lie above the enthalpies. On r²SCAN+rVV10's structures the four shares were 4, 8, 50 and 52% in HSE06-D3(BJ); 11, 10, 39 and 46% in rev-vdW-DF2; 43, 42, 41 and 53% in RPBE; 4, 5, 35 and 24% in ωB97M-V.", "Energies are electronic ones, extrapolated to no smearing, with no zero-point, thermal or entropy terms and no spin–orbit coupling. They hold for this slab and coverage, and the slab's size wasn't varied for this case.", "These are differences between minima. No barrier was calculated, nor any decomposition of the ligands, and each gas is the one written molecule, though some would condense or form larger ones."], "values": [{"quantity": "energy to take up the last ligand from its acid", "definition": "[the starting surface] + H(Me₂amd) → [the surface with 1 Me₂amd on its Cd atom and 1 F fewer] + HF", "eV": {"r²SCAN+rVV10": 0.15, "HSE06-D3(BJ)": 0.09, "rev-vdW-DF2": 0.16, "RPBE": 1.08, "ωB97M-V": 0.19}, "agreement": "The 4 methods with dispersion agree on the sign, and span 0.10 eV, or 67% of r²SCAN+rVV10's value. RPBE, without dispersion, has the same sign as r²SCAN+rVV10."}, {"quantity": "energy for the atom to leave with its ligands", "definition": "[the surface with 1 Me₂amd on its Cd atom and 1 F fewer] → [the surface without its Cd atom and 2 F] + CdF(Me₂amd)", "eV": {"r²SCAN+rVV10": 4.48, "HSE06-D3(BJ)": 3.94, "rev-vdW-DF2": 3.52, "RPBE": 1.38, "ωB97M-V": 4.38}, "agreement": "The 4 methods with dispersion agree on the sign, and span 0.96 eV, or 21% of r²SCAN+rVV10's value. RPBE, without dispersion, has the same sign as r²SCAN+rVV10."}, {"quantity": "energy for the atom to leave as its plain halide", "definition": "[the starting surface] → [the surface without its Cd atom and 2 F] + CdF₂", "eV": {"r²SCAN+rVV10": 4.79, "HSE06-D3(BJ)": 4.23, "rev-vdW-DF2": 3.79, "RPBE": 2.42, "ωB97M-V": 4.73}, "agreement": "The 4 methods with dispersion agree on the sign, and span 1.00 eV, or 21% of r²SCAN+rVV10's value. RPBE, without dispersion, has the same sign as r²SCAN+rVV10."}, {"quantity": "energy of the whole removal from this site", "definition": "[the starting surface] + H(Me₂amd) → [the surface without its Cd atom and 2 F] + CdF(Me₂amd) + HF", "eV": {"r²SCAN+rVV10": 4.64, "HSE06-D3(BJ)": 4.03, "rev-vdW-DF2": 3.68, "RPBE": 2.46, "ωB97M-V": 4.57}, "agreement": "The 4 methods with dispersion agree on the sign, and span 0.96 eV, or 21% of r²SCAN+rVV10's value. RPBE, without dispersion, has the same sign as r²SCAN+rVV10."}, {"quantity": "energy of the whole removal from the bulk crystal", "definition": "[one Cd atom's share of the bulk crystal] + H(Me₂amd) → CdF(Me₂amd) + HF", "eV": {"r²SCAN+rVV10": 3.16, "HSE06-D3(BJ)": 2.76, "rev-vdW-DF2": 2.43, "RPBE": 1.55, "ωB97M-V": 3.05}, "agreement": "The 4 methods with dispersion agree on the sign, and span 0.73 eV, or 23% of r²SCAN+rVV10's value. RPBE, without dispersion, has the same sign as r²SCAN+rVV10."}], "notes": ["In the search for the surface with 1 Me₂amd on its Cd atom and 1 F fewer, the learned potential met a form 0.40 eV below its own lowest, in which a ligand broke up or bonded to another atom than a metal's, and which DFT didn't calculate. That form was passed over, so the state may be metastable."], "states": {"about": "All of these are r²SCAN+rVV10's, unless a key names another method. An atom's number is its place in the cell, and a bonded neighbour is any atom within about 1.3 times the sum of the covalent radii. A slab's gap and edges are those of the whole thin slab at its k-points, surface states and underside included, so they aren't the material's own. Where a molecule has no bound empty level, its LUMO is a state of its box. The dipole is the whole cell's, and is positive where its positive end is on top. Numbers differ from state to state. Positions are those of the reacting atom, its ligands and their bonded neighbours, or of the atoms around a vacancy, with the vacuum along +z.", "each": [{"state": "the starting surface", "formula": "Cd₃₆F₇₂", "bonded_neighbours_Å": {"Cd30": "F82 2.32, F85 2.32, F83 2.33, F94 2.33, F49 2.33, F80 2.33, F92 2.33"}, "bonds_that_tie_it_to_the_surface_Å": {"Cd30": [2.32, 2.32, 2.33, 2.33, 2.33, 2.33, 2.33]}, "bader_charges_e": {"Cd30": 1.53}, "gap_eV": {"r²SCAN+rVV10": 3.99, "HSE06-D3(BJ)": 5.39}, "band_edges_from_the_vacuum_eV": {"r²SCAN+rVV10": {"highest_filled": -8.62, "lowest_empty": -4.63}, "HSE06-D3(BJ)": {"highest_filled": -9.58, "lowest_empty": -4.19}}, "dipole_e_Å": 0.01, "positions_Å": "Cd30 3.29 5.69 13.00; F49 1.09 5.69 12.21; F80 3.29 5.69 10.67; F82 4.38 3.79 12.22; F83 4.38 7.59 12.22; F85 2.19 7.59 13.78; F92 2.18 3.79 13.78; F94 5.47 5.69 13.78"}, {"state": "the surface with 1 Me₂amd on its Cd atom and 1 F fewer", "formula": "Cd₃₆C₄H₉N₂F₇₁", "other_starts_relaxed_by_dft_lie_higher_by_eV": [0.0, 0.0, 0.39], "bonded_neighbours_Å": {"Cd30": "N112 2.18, F81 2.25, F79 2.29, F84 2.31, F82 2.33, F91 2.45, F93 2.47"}, "bonds_that_tie_it_to_the_surface_Å": {"Cd30": [2.25, 2.29, 2.31, 2.33, 2.45, 2.47]}, "ligands'_bonds_to_metal_atoms_Å": ["Me₂amd: N108–Cd7 2.42, N108–Cd24 2.54, N112–Cd30 2.18"], "rise_from_its_starting_place_Å": -0.01, "bader_charges_e": {"Cd30": 1.44, "N108": -1.18, "N112": -1.27, "sum over the ligands": -0.46}, "gap_eV": {"r²SCAN+rVV10": 1.73, "HSE06-D3(BJ)": 2.68}, "band_edges_from_the_vacuum_eV": {"r²SCAN+rVV10": {"highest_filled": -5.64, "lowest_empty": -3.91}, "HSE06-D3(BJ)": {"highest_filled": -6.17, "lowest_empty": -3.49}}, "dipole_e_Å": 0.57, "positions_Å": "Cd7 3.25 9.50 13.10; Cd24 0.03 7.62 13.11; Cd30 3.33 5.58 12.98; F79 3.29 5.67 10.70; F81 4.40 3.76 12.22; F82 4.29 7.59 12.30; F84 1.13 5.78 12.31; F91 2.12 3.60 13.76; F93 5.68 5.66 13.76; N108 1.90 8.27 14.69; C109 1.24 9.34 15.46; C110 2.57 7.38 15.49; C111 2.76 7.71 16.96; N112 3.03 6.26 15.03; C113 3.67 5.31 15.94; H114 0.57 9.89 14.81; H115 1.93 10.07 15.90; H116 0.61 8.94 16.26; H117 1.89 7.40 17.54; H118 3.63 7.19 17.36; H119 2.89 8.78 17.11; H120 3.05 5.11 16.82; H121 4.66 5.64 16.26; H122 3.79 4.36 15.43"}, {"state": "H(Me₂amd)", "formula": "C₄H₁₀N₂", "other_starts_relaxed_by_dft_lie_higher_by_eV": [0.05], "bonded_neighbours_Å": {"H1": "N2 1.00"}, "bader_charges_e": {"H1": 0.39, "N6": -1.24}}, {"state": "HF", "formula": "HF", "bonded_neighbours_Å": {"H1": "F2 0.92"}, "bader_charges_e": {"H1": 0.72, "F2": -0.72}}, {"state": "the surface without its Cd atom and 2 F", "formula": "Cd₃₅F₇₀", "other_starts_relaxed_by_dft_lie_higher_by_eV": [0.18, 0.27], "bonded_neighbours_Å": {"F79": "Cd29 2.22, Cd6 2.25, Cd28 2.25", "F82": "Cd30 2.22, Cd7 2.22, Cd29 2.38", "F48": "Cd24 2.19, Cd23 2.25, Cd6 2.33", "F81": "Cd34 2.19, Cd32 2.25, Cd28 2.33", "F90": "Cd32 2.18, Cd23 2.18", "Cd23": "F90 2.18, F48 2.25, F88 2.33, F73 2.34, F49 2.37, F78 2.39", "Cd32": "F90 2.18, F81 2.25, F93 2.33, F83 2.34, F80 2.37, F78 2.39", "Cd7": "F82 2.22, F44 2.24, F71 2.24, F86 2.27, F45 2.28, F91 2.31"}, "gap_eV": {"r²SCAN+rVV10": 3.49, "HSE06-D3(BJ)": 4.94}, "dipole_e_Å": 0.08, "positions_Å": "Cd7 3.45 9.62 12.95; Cd23 0.04 3.79 13.03; Cd32 3.27 1.93 13.03; F48 0.89 5.75 12.31; F79 3.29 5.69 10.60; F81 4.53 3.65 12.31; F82 4.47 7.74 12.34; F90 1.91 3.31 14.03"}, {"state": "CdF(Me₂amd)", "formula": "CdC₄H₉N₂F", "bonded_neighbours_Å": {"Cd1": "F2 1.97, N7 2.21, N3 2.22, C5 2.62"}, "bader_charges_e": {"Cd1": 1.23, "F2": -0.72, "N3": -1.28, "N7": -1.28}, "homo_lumo_gap_eV": {"r²SCAN+rVV10": 3.62, "HSE06-D3(BJ)": 4.39}, "positions_Å": "Cd1 7.86 10.24 8.89; F2 6.46 11.61 8.75; N3 9.62 9.23 8.01; C4 10.51 9.17 6.87; C5 9.75 8.42 9.05; C6 10.81 7.37 9.18; N7 8.84 8.61 10.01; C8 8.84 7.83 11.22; H9 10.20 9.94 6.15; H10 11.55 9.38 7.13; H11 10.47 8.21 6.35; H12 10.35 6.39 9.32; H13 11.42 7.56 10.07; H14 11.46 7.33 8.31; H15 9.76 7.93 11.80; H16 8.02 8.16 11.85; H17 8.69 6.76 11.02"}, {"state": "CdF₂", "formula": "CdF₂", "bonded_neighbours_Å": {"Cd1": "F3 1.92, F2 1.92"}, "bader_charges_e": {"Cd1": 1.34, "F3": -0.67}}]}, "run_times": ["r²SCAN+rVV10 relaxation in our DFT code, with the learned potential PET-MAD choosing the steps, 11 runs (105 to 122 atoms): 30 to 221 s each on 16 vCPUs (AMD EPYC, Intel Xeon).", "r²SCAN+rVV10 single point in our DFT code, with a search for lower electronic states, 11 runs (105 to 122 atoms): 50 to 258 s each on 16 vCPUs (AMD EPYC, Intel Xeon).", "search for low forms with the learned potential PET-MAD and D3(BJ), 5 runs (105 to 122 atoms): 1,955 to 3,679 s each on 16 vCPUs (AMD EPYC, Intel Xeon).", "search for low forms with the learned potential PET-MAD and D3(BJ) (108 atoms): 2,340 s on 32 vCPUs (AMD EPYC).", "rev-vdW-DF2 single point in our DFT code, with a search for lower electronic states, 4 runs (105 to 122 atoms): 38 to 94 s each on 16 vCPUs (AMD EPYC).", "RPBE single point in our DFT code, with a search for lower electronic states, 4 runs (105 to 122 atoms): 29 to 105 s each on 16 vCPUs (AMD EPYC, Intel Xeon Platinum 8488C).", "HSE06-D3(BJ) single point in our DFT code, with a search for lower electronic states, 3 runs (105 to 108 atoms): 15 to 16 s each on one H200.", "ωB97M-V single point in our DFT code, with a search for lower electronic states, 3 runs (105 to 108 atoms): 32 to 40 s each on one H200.", "HSE06-D3(BJ) single point in our DFT code, with a search for lower electronic states (122 atoms): 20 s on one H100.", "ωB97M-V single point in our DFT code, with a search for lower electronic states (122 atoms): 45 s on one H100.", "search for a molecule's low forms with the learned potential OrbMol-v2, 4 runs (2 to 17 atoms): 15 to 80 s each on 8 vCPUs (AMD EPYC, Intel Xeon).", "r²SCAN+rVV10 relaxation of a molecule in our DFT code, with the learned potential OrbMol-v2 choosing the steps, 5 runs (2 to 17 atoms): 12 to 42 s each on 16 vCPUs (AMD EPYC, Intel Xeon).", "r²SCAN+rVV10 single point of a molecule in our DFT code, with a search for lower electronic states, 4 runs (2 to 16 atoms): 32 to 47 s each on 8 vCPUs (AMD EPYC).", "rev-vdW-DF2 single point of a molecule in our DFT code, with a search for lower electronic states, 3 runs (2 to 16 atoms): 18 to 47 s each on 8 vCPUs (AMD EPYC).", "RPBE single point of a molecule in our DFT code, with a search for lower electronic states, 3 runs (2 to 16 atoms): 9 to 29 s each on 8 vCPUs (AMD EPYC).", "HSE06-D3(BJ) single point of a molecule in our DFT code, with a search for lower electronic states (16 atoms): 27 s on 16 vCPUs (AMD EPYC).", "ωB97M-V single point of a molecule in our DFT code, with a search for lower electronic states (16 atoms): 129 s on 16 vCPUs (AMD EPYC).", "HSE06-D3(BJ) single point of a molecule in our DFT code, with a search for lower electronic states, 2 runs (2 to 3 atoms): 19 to 26 s each on 8 vCPUs (AMD EPYC).", "ωB97M-V single point of a molecule in our DFT code, with a search for lower electronic states, 2 runs (2 to 3 atoms): 61 to 66 s each on 8 vCPUs (AMD EPYC).", "r²SCAN+rVV10 single point of a molecule in our DFT code, with a search for lower electronic states (17 atoms): 113 s on 16 vCPUs (Intel Xeon).", "rev-vdW-DF2 single point of a molecule in our DFT code, with a search for lower electronic states (17 atoms): 38 s on 16 vCPUs (Intel Xeon).", "RPBE single point of a molecule in our DFT code, with a search for lower electronic states (17 atoms): 22 s on 16 vCPUs (Intel Xeon).", "HSE06-D3(BJ) single point of a molecule in our DFT code, with a search for lower electronic states (17 atoms): 15 s on one H100.", "ωB97M-V single point of a molecule in our DFT code, with a search for lower electronic states (17 atoms): 24 s on one H100.", "r²SCAN+rVV10 single point of the bulk crystal in our DFT code, with a search for lower electronic states (3 atoms): 3 s on 16 vCPUs (AMD EPYC).", "rev-vdW-DF2 single point of the bulk crystal in our DFT code, with a search for lower electronic states (3 atoms): 5 s on 16 vCPUs (AMD EPYC).", "RPBE single point of the bulk crystal in our DFT code, with a search for lower electronic states (3 atoms): 4 s on 16 vCPUs (AMD EPYC).", "HSE06-D3(BJ) single point of the bulk crystal in our DFT code, with a search for lower electronic states (3 atoms): 40 s on 16 vCPUs (AMD EPYC).", "ωB97M-V single point of the bulk crystal in our DFT code, with a search for lower electronic states (3 atoms): 17 s on one H200."]}